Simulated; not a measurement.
{"formula": "Mo4Co2C", "space_group": "Fd-3m", "property": "surface energy and work function", "of": {"face": "(1 0 0)", "terminations": ["Mo2C2, with 2 Co at 0.50 Å beneath it as cut", "2 Co, with Mo at 0.23 Å beneath it as cut"]}, "method": {"name": "r²SCAN on a slab", "program": "dft", "known_error": "In our r²SCAN tests on four faces of Fe and Ni, work functions were 0.25 to 1.0 eV too low, and Fe's mean surface energy matched measurement; other magnets' are untested."}, "notes": ["The slab was started in the crystal's magnetic order, and no other was tried at the face.", "The surface stress is rough: in our test on one face of a metal, it went from 0.8 to 1.9 N/m with the mesh and the thickness.", "The moments are sizes, for each element's outermost atoms, however deep those lie. Each is within a sphere whose radius is about 0.4 of its atom's shortest bond, so a change in that bond at the face changes the value by that alone.", "The cut breaks 28.5 Mo–Co (2.42 to 2.88 Å), 28.5 Mo–Mo (2.88 to 3.02 Å) and 9.5 Mo–C (2.12 Å) bonds per nm², for the two new faces together.", "The slab's two sides differ, so its energy and stress are their means, and any pair of numbers is in the order of the terminations.", "The slab is bare and stoichiometric. A learned potential (PET-OMat) chose its cut and starting positions, from which r²SCAN relaxed it, with its middle held. A reconstruction may have been missed, and no other thickness was tried.", "The remaining notes are on the crystal's structure and ground state.", "r²SCAN puts the magnetic metals Cr, Fe and Co too low in energy beside many of their compounds, so one that has been made can seem unstable, most of all where that element is among its competing phases.", "r²SCAN can give a metal moments that are too large, or that the real one lacks, and can choose the wrong order."], "structure": {"origin_choice": 2, "cell": {"a": 11.242}, "sites": [["Mo", "16c", 0, 0, 0], ["Mo", "48f", 0.4353, 0.125, 0.125], ["Co", "32e", 0.2059, 0.2059, 0.2059], ["C", "16d", 0.5, 0.5, 0.5]], "relaxed_in": "r²SCAN", "starting_structure": "a calculated one from the Materials Project", "slab": {"atoms": 56, "thickness_A": 11.2, "surface_cell": {"a": 7.95, "b": 7.95, "gamma": 90.0}}}, "values": {"mean_surface_energy_J_per_m2": 3.18, "work_function_eV": [4.24, 4.52], "mean_tensile_surface_stress_averaged_over_directions_N_per_m": 2.3, "outer_atoms_move_out_from_slab_middle_A": [{"Mo": -0.17, "C": -0.31}, {"Co": 0.0}], "moment_within_spheres_of_topmost_atoms_μB": [{"Co": 1.79}, {"Co": 1.95}], "their_moment_within_spheres_in_the_crystal_μB": [{"Co": 1.04}, {"Co": 1.04}]}, "ground_state": {"method": "r²SCAN", "program": "dft", "energy_above_hull_meV_per_atom": 47, "magnetic_order": "ferromagnetic"}, "notes_on_the_results": {"notes": ["Another cut of this face gives 3.32 J/m²."]}, "run_times": {"this_property": ["The learned potential PET-OMat, first guess at the structure, which DFT may not use (28 atoms): 8 s on 4 vCPUs (AMD EPYC).", "The learned potential PET-OMat, screening and relaxations of candidate slabs, 3 runs (at most 96 atoms): from 46 s to 97 s (both of those: 1 face) on 16 vCPUs, summing to 3.8 min.", "r²SCAN relaxation in a fixed cell, 5 runs (spin-polarised, cell with vacuum): from 3.7 min (56 atoms, 25 k-points, 9 steps) to 14 min (84 atoms, 20 k-points, 6 steps) on 16 vCPUs, summing to 35 min.", "r²SCAN single point, 8 runs (spin-polarised): from 2.6 min (56 atoms, 49 k-points, cell with vacuum) to 7.4 min (84 atoms, 35 k-points, cell with vacuum) on 16 vCPUs, summing to 35 min.", "Together these used 20 vCPU-hours.", "These runs were for 5 cuts of its faces together."]}}